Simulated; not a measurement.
{"formula": "ZnInMoF6", "space_group": "P312", "property": "relaxed structure and formation energy", "method": {"name": "r²SCAN+U (U = 2.7 eV on Mo)", "program": "dft", "known_error": "On oxides and halides with a U in our tests, it missed measured formation enthalpies by 0.03 eV per atom and volumes by 1% on average. Its competing phases and elements may have used any of our builds. Put on one zero, their energies agreed within 0.13 meV per atom in nine of ten, but about one magnetic run in fifty ended in another state."}, "notes": ["A learned potential took the relaxation's first steps, and DFT finished it. No distortion of lower symmetry was looked for, except any that an order of spins or orbitals brings, so the crystal may be unstable against one.", "The hull is built from a list of measured and predicted phases of these elements, in the same method. Most of those were relaxed by a learned potential and then loosely by DFT, which in a few left the potential's cell as it was.", "The energies of the metals with a U, and of O₂, F₂ and Cl₂, each have a shift that is fitted to measured formation enthalpies.", "In our tests on fluorides of Cr and Co, the method favoured the metal's higher valence by about 0.2 eV per metal atom, which bears on the energy above the hull.", "The formation energy is relative to hcp Zn, tetragonal In, Mo's fitted energy and F₂'s fitted energy.", "Our list of phases has no other structure of this formula, so none was compared.", "The gap in r²SCAN+U may be too narrow, but a U on Mo or W can also open a gap in a crystal that is really a metal.", "r²SCAN+U can choose the wrong magnetic order, or give one to a crystal that really has none."], "caution": "Some of these results are doubtful; see the notes after them.", "values": {"formation_energy_eV_per_atom": -2.473, "energy_above_hull_meV_per_atom": 63, "band_gap_eV": 3.61, "gap_is_direct": false, "least_direct_gap_eV": 3.78, "density_g_per_cm3": 4.2, "volume_Å3_per_atom": 17.12, "magnetic_order": "ferromagnetic", "kind_of_order_is_decided_in_this_method": false, "net_moment_μB_per_formula_unit": 3.0, "dimensions_of_bonding": 3, "is_polar": false, "nearest_neighbours_Å": {"Zn–F": 2.04, "Mo–F": 2.07, "In–F": 2.74}, "neighbours": {"Zn": "6 F at 2.04 Å [ZnF₆ octahedron, angles 80 to 94°]", "In": "6 F at 2.74 Å [InF₆ octahedron, angles 79 to 101°]", "Mo": "6 F at 2.07 Å [MoF₆ octahedron, angles 78 to 95°]", "F": "1 Zn at 2.04 Å, 1 Mo at 2.07 Å (Zn–F–Mo 101°) and 1 In at 2.74 Å"}, "shortest_distances_of_other_pairs_Å": {"Zn–Mo": 3.17}, "lowest_mixture_of_other_formulas": [{"formula": "InF3", "space_group": "R-3c", "share_of_atoms": 0.444, "formation_energy_eV_per_atom": -2.82, "structure_is_from": "the Materials Project"}, {"formula": "ZnF2", "space_group": "P4_2/mnm", "share_of_atoms": 0.333, "formation_energy_eV_per_atom": -2.605, "structure_is_from": "the Materials Project"}, {"formula": "MoF3", "space_group": "R-3c", "share_of_atoms": 0.148, "formation_energy_eV_per_atom": -2.795, "structure_is_from": "the Materials Project"}, {"formula": "Mo", "share_of_atoms": 0.074}], "energy_above_that_mixture_meV_per_atom": 63}, "structure": {"cell": {"a": 5.499, "c": 5.883}, "sites": [["Zn", "1a", 0, 0, 0], ["In", "1d", "1/3", "2/3", 0.5], ["Mo", "1e", "2/3", "1/3", 0], ["F", "6l", 0.3293, 0.0308, 0.1842]], "relaxed_in": "r²SCAN+U (U = 2.7 eV on Mo)", "before_relaxation": {"source": "a calculated one from the Alexandria database", "space_group": "P312", "cell": {"a": 5.641, "c": 5.832}, "sites": [["Zn", "1a", 0, 0, 0], ["In", "1d", "1/3", "2/3", 0.5], ["Mo", "1e", "2/3", "1/3", 0], ["F", "6l", 0.3301, 0.0349, 0.1893]]}}, "notes_on_the_results": {"notes": ["Another state ties with parallel spins, which are shown by convention.", "The lowest orders that were compared lie within 1 meV per magnetic atom of each other, so in this method the crystal would order only below about 10 K, if at all, unless other pairs of spins couple more strongly.", "Through its 6 F, Zn shares edges with 3 Mo, and corners with 6 In. Through its 6 F, In shares corners with 6 Zn and 6 Mo. Through its 6 F, Mo shares edges with 3 Zn, and corners with 6 In.", "The lowest calculated mixture of competing phases rests on the fitted energy of Mo, with which that metal's compounds are usually off by 0.1 eV for each of its atoms, and seldom by over 0.3. Alloys and other metal-rich compounds of Mo are left out in r²SCAN+U, and one of them might lower the mixture.", "The magnetic order is undecided, since the lowest states are too close to rank with confidence.", "The gap depends on the order: in r²SCAN+U and on the same k-points, another state, with opposed spins and no net moment, has a gap that is 0.21 eV wider.", "Occupations of the d shells' natural orbitals, out of 1 for each spin, with U = 2.7 eV on Mo: Mo, majority 0.99 × 2, 0.98, 0.23 × 2 and minority 0.20 × 2, 0.09 × 2, 0.08.", "The band gap is indirect, from a point near k = (0.33, 0.33, 0.2) to M. Both edges of the gap belong to the majority spin. The least direct gap within one spin lies at M. Here k is in the reciprocal axes of the conventional cell."]}, "run_times": {"relaxation_and_ground_state": ["The learned potential PET-MAD, first guess at the structure, which DFT may not use (9 atoms): 12 s on 4 vCPUs (AMD EPYC).", "r²SCAN+U single point, 5 runs (spin-polarised): from 10 s (9 atoms, 81 k-points, light settings) to 15 s (18 atoms, 50 k-points, light settings) on 4 vCPUs (AMD EPYC), summing to 60 s.", "r²SCAN+U single point, 2 runs (18 atoms, 48 k-points, spin-polarised, light settings): 10 to 11 s each on 16 vCPUs (AMD EPYC).", "r²SCAN+U relaxation (9 atoms, 4×4×4 k-mesh, spin-polarised, 6 steps): 24 s on 4 vCPUs (AMD EPYC).", "r²SCAN+U relaxation, 3 runs (spin-polarised, 2 steps): from 11 s (9 atoms, 7×7×7 k-mesh) to 28 s (18 atoms, 192 k-points) on 16 vCPUs (AMD EPYC), summing to 55 s.", "r²SCAN+U single point (9 atoms, 81 k-points, light settings): 11 s on 4 vCPUs (AMD EPYC).", "r²SCAN+U single point with band energies, 2 runs (9 atoms, 384 k-points, spin-polarised): 14 s (bands at 29 k-points) and 19 s (bands at 68 k-points) on 16 vCPUs (AMD EPYC).", "r²SCAN+U single point with band energies (9 atoms, 384 k-points, bands at 21 k-points, spin-polarised): 36 s on 4 vCPUs (AMD EPYC).", "Together these used 39 vCPU-minutes."]}}